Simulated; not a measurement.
{"formula": "Sc4PtGaO", "space_group": "Cmcm", "property": "relaxed structure and formation energy", "method": {"name": "r²SCAN", "program": "dft", "known_error": "On alloys and other crystals with few anions or none in our tests, it missed measured formation enthalpies by 0.05 eV per atom and volumes by 1.5% on average. Its competing phases and elements may have used any of our builds. Put on one zero, their energies agreed within 0.13 meV per atom in nine of ten, but about one magnetic run in fifty ended in another state."}, "notes": ["A learned potential took the relaxation's first steps, and DFT finished it. No distortion of lower symmetry was looked for, except any that an order of spins or orbitals brings, so the crystal may be unstable against one.", "The values with spin–orbit coupling rest on a further run, with no atom moved. All the others leave it out.", "The hull is built from a list of measured and predicted phases of these elements, in the same method. Most of those were relaxed by a learned potential and then loosely by DFT, which in a few left the potential's cell as it was.", "In our tests the cohesive energies of 22 transition metals missed by 0.4 eV per atom on average, and a compound carries its elements' errors in proportion.", "The states at the Fermi level are averaged over about 0.1 eV.", "A label such as Sc1 counts that element's sites, in the structure's order.", "Our list of phases has no other structure of this formula, so none was compared."], "values": {"formation_energy_eV_per_atom": -1.506, "energy_above_hull_meV_per_atom": 91, "cohesive_energy_eV_per_atom": 5.43, "band_gap_eV": 0.0, "states_at_fermi_level_per_eV_per_atom": 0.59, "unenhanced_sommerfeld_coefficient_mJ_per_K2_per_mol_of_atoms": 1.39, "density_g_per_cm3": 6.04, "volume_Å3_per_atom": 18.09, "magnetic_order": "none", "formation_energy_with_spin_orbit_eV_per_atom": -1.506, "band_gap_with_spin_orbit_eV": 0.0, "states_at_fermi_level_with_spin_orbit_per_eV_per_atom": 0.62, "dimensions_of_bonding": 3, "is_polar": false, "nearest_neighbours_Å": {"Sc–O": 2.14, "Sc–Pt": 2.57, "Sc–Ga": 2.72}, "neighbours": {"Sc1": "3 Pt (1 at 2.57 and 2 at 3.11 Å), 1 O at 2.58 Å, 2 Ga at 3.11 Å and 8 Sc (4 at 3.32, 2 at 3.54 and 2 at 3.64 Å)", "Sc2": "1 O at 2.31 Å, 3 Ga (1 at 2.72 and 2 at 3.07 Å), 2 Pt at 3.08 Å and 8 Sc (4 at 3.19, 2 at 3.64 and 2 at 3.73 Å)", "Sc3": "2 O at 2.14 Å (180° apart), 2 Pt at 2.80 Å, 2 Ga at 2.81 Å and 8 Sc at 3.02 to 3.32 Å", "Pt": "9 Sc at 2.57 to 3.11 Å", "Ga": "9 Sc at 2.72 to 3.11 Å", "O": "6 Sc (4 at 2.14, 1 at 2.31 and 1 at 2.58 Å) [OSc₆ octahedron, uneven bonds]"}, "shortest_distances_of_other_pairs_Å": {"Pt–Ga": 3.62}, "lowest_mixture_of_other_formulas": [{"formula": "Sc4Pt2O", "space_group": "Fd-3m", "share_of_atoms": 0.375, "formation_energy_eV_per_atom": -1.799, "structure_is_by_analogy": true}, {"formula": "Sc3Ga2", "space_group": "I4/mcm", "share_of_atoms": 0.357, "formation_energy_eV_per_atom": -0.643, "structure_is_from": "the Materials Project"}, {"formula": "Sc3PtO", "space_group": "I4/mcm", "share_of_atoms": 0.179, "formation_energy_eV_per_atom": -1.947, "structure_is_by_analogy": true}, {"formula": "Sc2O3", "space_group": "Ia-3", "share_of_atoms": 0.089, "formation_energy_eV_per_atom": -3.857, "structure_is_from": "the Materials Project"}], "energy_above_that_mixture_meV_per_atom": 91}, "structure": {"cell": {"a": 6.064, "b": 13.814, "c": 6.047}, "sites": [["Sc", "4c", 0, 0.0666, 0.25], ["Sc", "4c", 0, 0.4208, 0.25], ["Sc", "8d", 0.25, 0.25, 0], ["Pt", "4c", 0, 0.8805, 0.25], ["Ga", "4c", 0, 0.6181, 0.25], ["O", "4c", 0, 0.2537, 0.25]], "relaxed_in": "r²SCAN", "before_relaxation": {"source": "a calculated one from the Alexandria database", "space_group": "Cmcm", "cell": {"a": 6.086, "b": 13.95, "c": 6.067}, "sites": [["Sc", "4c", 0, 0.0674, 0.25], ["Sc", "4c", 0, 0.4208, 0.25], ["Sc", "8d", 0.25, 0.25, 0], ["Pt", "4c", 0, 0.8816, 0.25], ["Ga", "4c", 0, 0.6176, 0.25], ["O", "4c", 0, 0.2535, 0.25]]}}, "notes_on_the_results": {"notes": ["The formation energy is relative to hcp Sc (ferromagnetic in r²SCAN, unlike the real metal; the moments lower that metal by about 40 meV per Sc atom), fcc Pt, α-Ga and O₂ molecules.", "No lower state came from starting with parallel or opposed spins. The first, coarse run had moments, which died in the relaxation."]}, "run_times": {"relaxation_and_ground_state": ["The learned potential PET-MAD, first guess at the structure, which DFT may not use (14 atoms): 12 s on 4 vCPUs (AMD EPYC).", "r²SCAN single point, 6 runs (14 atoms): from 15 s (128 k-points, light settings) to 26 s (128 k-points, spin-polarised, light settings) on 4 vCPUs, summing to 2.2 min.", "r²SCAN single point, 5 runs: from 12 s (14 atoms, 128 k-points, spin-polarised, light settings) to 26 s (28 atoms, 64 k-points, spin-polarised, light settings) on 16 vCPUs, summing to 86 s.", "r²SCAN relaxation, 2 runs (14 atoms, 144 k-points, spin-polarised, 6 steps): 22 to 29 s each on 16 vCPUs (AMD EPYC).", "r²SCAN single point with band energies (14 atoms, 200 k-points, bands at 166 k-points): 18 s on 16 vCPUs (AMD EPYC).", "r²SCAN single point with density of states (14 atoms, 90 k-points, 720-point k-mesh for the density of states): 11 s on 16 vCPUs (AMD EPYC).", "r²SCAN+SOC single point with density of states (14 atoms, 90 k-points, 720-point k-mesh for the density of states): 38 s on 16 vCPUs (AMD EPYC).", "Together these used 64 vCPU-minutes."]}}